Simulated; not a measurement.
{"formula": "Pt3Cu", "space_group": "Pm-3m", "property": "plasma frequency and Fermi velocity", "method": {"name": "r²SCAN", "program": "The DFT code and BoltzTraP2 26.3.1", "known_error": "In our tests on 28 metals, its plasma frequencies missed the measured ones by 13% in the median and were mostly too high, most of all in the magnets Fe and FeSn, at 1.7 and 2.6 times the measured."}, "notes": ["BoltzTraP2 interpolated the bands from 819 irreducible k-points. The sums over the Fermi surface are at 300 K, without spin–orbit coupling. The plasma frequency is Drude's, unscreened. All electrons are taken to have one mean free path λ, which isn't calculated. Correlations that make electrons heavier are left out."], "values": {"plasma_frequency_eV": 6.56, "rms_fermi_velocity_1e5_m_per_s": 5.49, "resistivity_times_mean_free_path_1e-16_ohm_m2": 7.06}, "structure": {"cell": {"a": 3.864}, "sites": [["Pt", "3c", 0, 0.5, 0.5], ["Cu", "1a", 0, 0, 0]], "relaxed_in": "r²SCAN", "starting_structure": "a calculated one from the Open Quantum Materials Database"}, "ground_state": {"method": "r²SCAN", "program": "dft", "energy_above_hull_meV_per_atom": 0, "magnetic_order": "none"}, "notes_on_the_results": {"notes": ["On their own k-mesh, these sums have 0.79 states per eV and atom at the Fermi level."]}, "run_times": {"this_property": ["r²SCAN single point with band energies, 7 runs (4 atoms, 686 k-points): from 7 s (bands at 60 k-points) to 22 s (bands at 320 k-points) on 4 vCPUs (Intel Xeon), summing to 1.7 min.", "BoltzTraP2, band interpolation and Boltzmann transport, 4 runs (4 atoms): from 10 s (5 bands, 60 irreducible k-points) to 26 s (7 bands, 819 irreducible k-points) on 4 vCPUs, summing to 67 s.", "Together these used 11 vCPU-minutes."]}}